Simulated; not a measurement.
{"what": "Modifying a surface, as before an etch: added HF, on bare amorphous InGaZnO₄", "coverage": "1 HF molecule in the cell, which is 0.9 per nm²", "series": "The coverage changes, through 1, 2, 4, 7, 9 and 14 in the cell.", "method": "Plane-wave PAW DFT in our DFT code, with a smooth cutoff centred on 570 eV, a Γ-centred 2×2 mesh, a dipole correction, and Gaussian smearing of 0.02 eV, extrapolated to zero. Slabs and gases were relaxed in r²SCAN+rVV10. RPBE, rev-vdW-DF2 and HSE06 are single points on the r²SCAN+rVV10 structures and lattice, and of those only rev-vdW-DF2 has dispersion. The cell keeps the untreated lattice, so a modified layer can be strained. Energies have no zero-point, thermal or spin–orbit terms, and none is a barrier. Each slab's energy had a search for lower electronic states, spin-polarised ones included (a lighter one in HSE06). Each gas is the lowest of a few shapes, in each functional's own lowest spin, which needn't be the measured ground state.", "starting_surface": "Ga₁₂In₁₂Zn₁₂H₆O₅₁, over 116.4 Å². The slab was cut from a glass that the learned potential PET-MAD-S 1.6 quenched from the melt, and that r²SCAN+rVV10 relaxed to zero stress. Its lower part is held, and carries three split water molecules. That potential placed the water, and annealed the slab, and r²SCAN+rVV10 then chose among several forms. This is one patch of 1.2 nm² of one glass, whose sites differ from each other and from other patches'.", "search": "Basin hopping with short anneals, on the learned potentials PET-MAD-XS and PET-MAD-S (1.6), which have no spin, tried 4,445 structures, with the added atoms on the surface, in its bonds and beneath it. The lowest structures with other added elements were also tried here, first on a learned potential. The surface's own atoms could move, but none was added or lost. A structure didn't count if a molecule had come off (but for a hydride that hydrogen bonds hold), if two like added atoms had bonded, if one lay among the held atoms, or if it stood over 6 Å above the starting top. DFT calculated 16 of them and relaxed 16, with PET-MAD-S choosing the optimiser's steps. The lowest in this cell needn't be the real surface's form, nor one that it can reach.", "known_errors": "This surface's values haven't been checked against measurements. On elemental metals, r²SCAN+rVV10 overbound 14 measured adatoms by a mean 12% of their bonds (0.41 eV), and RPBE erred by 5%. Against nine measured enthalpies of reactions among main-group gases, the bare electronic energies were off by a mean 2% (0.16 eV) in r²SCAN+rVV10, 8% in RPBE, 5% in rev-vdW-DF2 and 2% in HSE06. Against four of tungsten's fluorides, which also lack spin–orbit coupling, r²SCAN+rVV10 overbound by a mean 7% (0.9 eV). Removal energies haven't been checked against measurements, and aren't etch rates. They can jump by several eV between coverages, with how well the hole heals. Of about 1,600 whose remaining atoms another calculation also reached, a fifth were over 10% lower with the rest in its lowest known form. RPBE's removal energies can be far below the others'. In one test each on Si, TiN and HfO₂, relaxing the slabs in RPBE at its own volume raised them by 1, 5 and 19% (up to 0.65 eV), which closed under a fifth of that difference. A second search, twice as hard and from another seed, ended over 0.05 eV a cell above or below the first in 3 of 78 plain overlayers, and in 33 of 76 rebuilt layers. Those 33 differed by a median 3% of the mean reaction energy (0.04 eV), and four by over 10%. On the same structures and one k-point, VASP differed from our DFT code by a mean 0.7% in both 173 reaction energies (0.01 eV) and 100 removal energies (0.03 eV). Lower structures can still have been missed. A rebuilt layer's shift of levels depends on the structure that its search ended in, which all the methods share. In 76 such layers a second search moved it by a mean 22% (0.24 eV) in r²SCAN+rVV10, and by up to 2 eV, with a change of sign. It moved 78 plain overlayers' shifts by a mean 4%, and seven of those by 0.05 to 0.5 eV.", "lowest_structure_in_r²SCAN+rVV10": "Back bonds broken in the cell: 0. Added atoms that lie beneath a neighbour, other than H on N, O or a halogen: 1. Still whole: 0 of the 1 HF.", "reaction_energies_eV (negative is downhill)": [{"reaction": "HF(g) → HF(surface, split or whole)", "mean_from_the_starting_surface": {"r²SCAN+rVV10": -2.03, "RPBE": -0.96, "rev-vdW-DF2": -1.64, "HSE06": -1.51}, "methods_on_its_sign": "they agree"}], "the_modified_layer": {"about": "All in r²SCAN+rVV10, as means over each group. For the surface's own atoms, two numbers are the values before and after the modification. Bonds are judged by distance. A back bond joins two of the starting surface's atoms, other than H and terminal groups, and counts as broken once it's 25% longer or another atom has gone into it. ICOHP (more negative for a stronger covalent bond, and not a bond energy) and the bond order ICOBI come from our DFT code's own, still provisional projection, and compare only between bonds of the same elements. Bader's charges are left out where their basins are in doubt. Löwdin's depend on the projection, and show only trends.", "added_atoms": [{"atoms": "1 F, bonded to 1 In and 1 Zn, with at least one of those over 0.6 Å above it", "height_over_those_Å": -0.41, "Bader_charge_e": -0.79, "Löwdin_charge_e": -0.59, "F–In": {"length_Å": 2.149, "ICOHP_eV": -3.33, "ICOBI": 0.31}, "F–Zn": {"length_Å": 1.968, "ICOHP_eV": -1.1, "ICOBI": 0.12}}, {"atoms": "1 H, bonded to 1 O", "height_over_those_Å": -0.1, "Bader_charge_e": 0.61, "Löwdin_charge_e": 0.41, "H–O": {"length_Å": 0.975, "ICOHP_eV": -9.22, "ICOBI": 0.77}}], "lowest_and_highest_added_atom_over_the_starting_top_Å": [-3.27, -0.26], "mean_distance_to_the_nearest_like_added_atom_Å": {"F": 10.76, "H": 10.76}, "the_surface's_atoms": [{"atoms": "1 In, bonded to 1 F of the added atoms", "rise_Å": 0.0, "Bader_charge_e": [1.92, 2.0], "change_of_Löwdin_charge_e": 0.05, "back_bonds_an_atom": {"before": 4.0, "kept": 4.0}, "kept_back_bonds": {"to": "O", "length_Å": [2.092, 2.139], "ICOHP_eV": [-4.69, -4.23], "ICOBI": [0.578, 0.503]}}, {"atoms": "1 O, bonded to 1 H of the added atoms", "rise_Å": -0.16, "Bader_charge_e": [-1.19, -1.23], "change_of_Löwdin_charge_e": 0.06, "back_bonds_an_atom": {"before": 2.0, "kept": 2.0}, "kept_back_bonds": {"to": "Ga, In", "length_Å": [1.888, 2.033], "ICOHP_eV": [-6.38, -4.29], "ICOBI": [0.798, 0.486]}}, {"atoms": "1 Zn, bonded to 1 F of the added atoms", "rise_Å": -0.07, "Bader_charge_e": [1.28, 1.34], "change_of_Löwdin_charge_e": 0.02, "back_bonds_an_atom": {"before": 3.0, "kept": 3.0}, "kept_back_bonds": {"to": "O", "length_Å": [1.905, 1.962], "ICOHP_eV": [-2.29, -2.0], "ICOBI": [0.308, 0.264]}}], "broken_back_bonds_in_the_cell": 0}, "levels_eV": {"about": "The edges are the highest filled and lowest empty levels on the mesh, from the vacuum over the top face. The whole slab's are often states of its untreated back, so the upper half's take only levels with a third or more of their weight above about the starting slab's middle, and can jump by 1 eV or more as a level crosses that share. They are a thin slab's, which may be surface states, and aren't the bulk's ionisation energy or electron affinity.", "edges": {"r²SCAN+rVV10": {"before": {"whole_slab": [-7.22, -5.3], "upper_half": [-7.22, -5.3]}, "after": {"whole_slab": [-6.7, -4.78], "upper_half": [-6.7, -4.78]}}, "HSE06": {"before": {"whole_slab": [-8.01, -4.99], "upper_half": [-8.01, -4.99]}, "after": {"whole_slab": [-7.53, -4.43], "upper_half": [-7.53, -4.43]}}}, "rise_of_the_vacuum_level_over_the_held_atoms'_potential": {"r²SCAN+rVV10": -0.58, "RPBE": -0.55, "rev-vdW-DF2": -0.53, "HSE06": -0.63}}, "other_structures": {"others_that_r²SCAN+rVV10_relaxed_to_within_0.01_to_0.2_eV_a_cell": 5, "some_with_other_sites_or_bonds (which needn't be the next lowest)": [{"r²SCAN+rVV10_energy_above_this_one_eV_a_cell": 0.01, "added_atoms": "1 F bonded to 1 Ga, 1 In and 1 Zn, with at least one of those over 0.6 Å above it; 1 H bonded to 1 O. Broken bonds of the surface's own: 0."}, {"r²SCAN+rVV10_energy_above_this_one_eV_a_cell": 0.07, "added_atoms": "1 F bonded to 2 Zn; 1 H bonded to 1 O. Broken bonds of the surface's own: 0."}]}, "structure": {"about": "Relaxed in r²SCAN+rVV10, in Cartesian Å, and without its 43 deepest atoms.", "cell": [[10.829, 0.0, 0.0], [0.318, 10.751, 0.0], [0.0, 0.0, 31.0]], "added": ["H 10.45 3.03 13.10", "F 0.86 6.93 10.09"], "others": ["O 0.32 3.70 13.20", "O 7.49 7.93 13.04", "O 10.50 6.76 12.58", "O 3.85 3.45 12.43", "Ga 8.66 6.86 12.16", "In 1.98 2.96 12.07", "Ga 10.72 5.06 11.91", "O 8.84 4.97 11.79", "O 2.60 8.75 11.76", "Zn 0.88 7.98 11.75", "Ga 7.08 8.89 11.53", "O 9.36 2.03 11.48", "Zn 9.05 0.16 11.38", "O 7.49 10.65 11.20", "O 1.18 1.39 11.12", "Zn 1.88 10.33 11.01", "Ga 8.21 3.41 11.01", "O 6.48 2.91 10.94", "O 10.67 9.58 10.87", "Ga 4.66 3.38 10.82", "O 1.13 4.40 10.73", "O 8.37 7.80 10.58", "Zn 3.91 8.44 10.41", "O 5.81 8.39 10.27", "O 4.28 1.74 9.93", "In 6.32 1.18 9.68", "In 10.63 2.06 9.62", "O 4.18 4.64 9.59", "O 8.98 3.40 9.30", "O 2.84 10.27 9.30", "In 2.25 5.54 9.23", "O 7.13 5.65 9.16", "Ga 7.12 7.51 9.13", "Ga 10.24 9.23 9.07", "O 3.29 7.38 8.90", "Ga 2.90 1.25 8.77", "O 9.94 0.30 8.55", "O 1.48 2.42 8.43", "Ga 8.67 5.00 8.41", "Zn 5.65 4.56 8.29", "O 8.83 8.28 8.20", "O 10.41 5.48 8.16", "O 6.53 0.06 8.02", "Zn 2.42 8.98 7.97", "O 6.47 2.80 7.96", "O 0.58 8.56 7.81", "O 6.29 7.77 7.38", "Zn 4.38 7.15 7.38", "O 2.18 5.18 7.18", "O 3.68 0.93 7.12"]}, "run_times": ["r²SCAN+rVV10 relaxation of the starting surface in our DFT code, with other functionals' single points (93 atoms): 1,005 s on 16 vCPUs (Intel Xeon).", "r²SCAN+rVV10 relaxations of a gas in our DFT code, with other functionals' single points (2 atoms): 1,851 s on 8 vCPUs (AMD EPYC).", "relaxations with the treatment undone, on the learned potential PET-MAD-S (1.6): 67 s on 16 vCPUs (Intel Xeon).", "HSE06 single points in our DFT code, from r²SCAN+rVV10's states, 2 runs (93 to 95 atoms): 34 to 36 s each on one H200.", "basin hopping on the learned potentials PET-MAD-XS and PET-MAD-S (1.6), 2 runs (95 atoms): 723 to 746 s each on 16 vCPUs (AMD EPYC).", "r²SCAN+rVV10 relaxations of a coverage's candidates in our DFT code, with other functionals' single points (95 atoms): 2,711 s on 16 vCPUs (AMD EPYC).", "relaxations with a learned potential, and not DFT (95 atoms): 1 s on one shared H100.", "a look for atoms to remove, on the learned potential PET-MAD-S (1.6): 1 s on 16 vCPUs (Intel Xeon)."]}